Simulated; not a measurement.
{"formula": "ZnAlAsS", "space_group": "R3m", "property": "core-level binding energy in X-ray photoemission", "of": {"line": "Al 2p3/2"}, "method": {"name": "HSE06 without the valence electrons' spin–orbit coupling, with a core electron taken out of one atom in a supercell of 64 atoms, and the valence electrons relaxed (ΔSCF)", "program": "dft", "known_error": "In our tests without moments, this calculation in HSE06 missed 25 measured lines of B to Ti by 0.45 eV on average, mostly on the low side."}, "notes": ["The hole leaves the supercell charged. The DFT code adds 0.27 eV for its periodic images, with the electrons' permittivity of 6.7 to 6.8 that it gives in r²SCAN.", "Counted from the valence band's top, an energy tells as much of that top as of the atom's charge, and a spectrum that is counted from the Fermi level would lie higher.", "The energies are the calculation's own, with no measured line to set their scale. In the supercell, the DFT code's search for a lower state of the electrons was off. Satellites, vibrations and surfaces are left out.", "The remaining notes are on the crystal's structure and ground state.", "The gap in r²SCAN is typically 20 to 30% too narrow, by our tests."], "values": {"binding_energy_from_the_valence_band_top_eV": 72.59, "counted_from": "the valence band's top"}, "structure": {"cell": {"a": 3.932, "c": 19.068}, "sites": [["Zn", "3a", 0, 0, 0], ["Al", "3a", 0, 0, 0.4972], ["As", "3a", 0, 0, 0.8733], ["S", "3a", 0, 0, 0.3762]], "relaxed_in": "r²SCAN", "starting_structure": "a calculated one from the Alexandria database"}, "ground_state": {"method": "r²SCAN", "program": "dft", "energy_above_hull_meV_per_atom": 3, "magnetic_order": "none"}, "notes_on_the_results": {"notes": ["The same calculation in plain r²SCAN gives 74.37 eV. Part of that difference is the core's own, and alike in all of the element's crystals."]}, "run_times": {"this_property": ["HSE06 single point (4 atoms, 128 k-points): 7 s on 16 vCPUs (AMD EPYC).", "r²SCAN DFPT permittivity and Born charges with their ground state (4 atoms, 242 k-points, 1,024-point k-mesh for the density and further k-points of its own for the field's response): 52 s on 4 vCPUs (AMD EPYC).", "pydefect, image-charge correction: 2 s on 4 vCPUs (Intel Xeon).", "HSE06 ΔSCF core-level binding energy from a ground state and a spin-polarised core-hole run (64 atoms, 2×2×2 k-mesh): 14 min on 32 vCPUs (AMD EPYC).", "r²SCAN single point (4 atoms, 128 k-points): 4 s on 4 vCPUs (AMD EPYC).", "r²SCAN ΔSCF core-level binding energy from a ground state and a spin-polarised core-hole run (64 atoms, 2×2×2 k-mesh): 86 s on 16 vCPUs (Intel Xeon).", "Together these used 7.7 vCPU-hours."]}}